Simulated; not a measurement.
{"formula": "CuAs7PS7Br", "space_group": "P2_1/c", "property": "electric field gradients and quadrupole couplings", "method": {"name": "r²SCAN+rVV10", "program": "dft", "known_error": "In our tests on 74 crystals, 83 quadrupole couplings of various elements lay typically 10% from the measured ones, and within 25% four times in five, though small ones can be far off."}, "notes": ["The gradients are for atoms at rest. Vzz is the tensor's principal value of largest size. A coupling is the size of eQVzz/h, for the isotope's tabulated quadrupole moment Q (Stone, IAEA, INDC(NDS)-0833, 2021). A site's number counts its element's sites in the structure's order.", "The remaining notes are on the crystal's structure and ground state.", "r²SCAN binds monovalent Cu in halides too weakly against divalent Cu and the metal, by 0.3 to 0.5 eV for each Cu atom in our tests against measurement. So it makes the real CuCl, CuBr and CuI unstable, and halides with less Cu too stable.", "r²SCAN+rVV10 puts Cu's and Ag's filled d levels too high, so such a compound's gap is typically 0.6 to 1.1 eV too narrow, and can close."], "caution": "Some of these results are doubtful; see the notes after them.", "values": {"sites": {"Cu": {"Vzz_1e21_V_per_m2": 1.39, "asymmetry": 0.6, "Vzz_axis": "at 67° to its shortest bond (to P)", "isotope": "63Cu", "quadrupole_coupling_size_MHz": 7.39, "highest_NQR_line_MHz": 3.91}, "As1": {"Vzz_1e21_V_per_m2": -23.7, "asymmetry": 0.55, "isotope": "75As", "quadrupole_coupling_size_MHz": 179, "highest_NQR_line_MHz": 93.7}, "As2": {"Vzz_1e21_V_per_m2": -23.9, "asymmetry": 0.53, "isotope": "75As", "quadrupole_coupling_size_MHz": 180, "highest_NQR_line_MHz": 93.9}, "As3": {"Vzz_1e21_V_per_m2": -23.4, "asymmetry": 0.46, "isotope": "75As", "quadrupole_coupling_size_MHz": 176, "highest_NQR_line_MHz": 91.0}, "As4": {"Vzz_1e21_V_per_m2": -23.9, "asymmetry": 0.48, "isotope": "75As", "quadrupole_coupling_size_MHz": 179, "highest_NQR_line_MHz": 93.1}, "As5": {"Vzz_1e21_V_per_m2": 18.7, "asymmetry": 0.1, "isotope": "75As", "quadrupole_coupling_size_MHz": 141, "highest_NQR_line_MHz": 70.6}, "As6": {"Vzz_1e21_V_per_m2": 19.6, "asymmetry": 0.13, "isotope": "75As", "quadrupole_coupling_size_MHz": 147, "highest_NQR_line_MHz": 73.8}, "As7": {"Vzz_1e21_V_per_m2": 20.1, "asymmetry": 0.03, "isotope": "75As", "quadrupole_coupling_size_MHz": 151, "highest_NQR_line_MHz": 75.5}, "P": {"Vzz_1e21_V_per_m2": -10.8, "asymmetry": 0.02}, "S1": {"Vzz_1e21_V_per_m2": -16.0, "asymmetry": 0.64, "isotope": "33S", "quadrupole_coupling_size_MHz": 26.9, "highest_NQR_line_MHz": 14.3}, "S2": {"Vzz_1e21_V_per_m2": -16.0, "asymmetry": 0.66, "isotope": "33S", "quadrupole_coupling_size_MHz": 26.8, "highest_NQR_line_MHz": 14.4}, "S3": {"Vzz_1e21_V_per_m2": -20.6, "asymmetry": 0.61, "isotope": "33S", "quadrupole_coupling_size_MHz": 34.6, "highest_NQR_line_MHz": 18.3}, "S4": {"Vzz_1e21_V_per_m2": -18.8, "asymmetry": 0.61, "isotope": "33S", "quadrupole_coupling_size_MHz": 31.6, "highest_NQR_line_MHz": 16.7}, "S5": {"Vzz_1e21_V_per_m2": -17.5, "asymmetry": 0.84, "isotope": "33S", "quadrupole_coupling_size_MHz": 29.3, "highest_NQR_line_MHz": 16.3}, "S6": {"Vzz_1e21_V_per_m2": -17.9, "asymmetry": 0.8, "isotope": "33S", "quadrupole_coupling_size_MHz": 30.1, "highest_NQR_line_MHz": 16.5}, "S7": {"Vzz_1e21_V_per_m2": -18.6, "asymmetry": 0.8, "isotope": "33S", "quadrupole_coupling_size_MHz": 31.2, "highest_NQR_line_MHz": 17.2}, "Br": {"Vzz_1e21_V_per_m2": 11.8, "asymmetry": 0.26, "isotope": "79Br", "quadrupole_coupling_size_MHz": 88.2, "highest_NQR_line_MHz": 44.6}}}, "structure": {"cell": {"a": 9.656, "b": 13.353, "c": 13.759, "beta": 96.57}, "sites": [["Cu", "4e", 0.1135, 0.169, 0.2149], ["As", "4e", 0.0323, 0.1371, 0.9468], ["As", "4e", 0.089, 0.1102, 0.4934], ["As", "4e", 0.1233, 0.6701, 0.9241], ["As", "4e", 0.1444, 0.7434, 0.6639], ["As", "4e", 0.3444, 0.551, 0.2985], ["As", "4e", 0.4318, 0.056, 0.6713], ["As", "4e", 0.4797, 0.103, 0.8482], ["P", "4e", 0.3102, 0.0894, 0.2125], ["S", "4e", 0.016, 0.6144, 0.1639], ["S", "4e", 0.0639, 0.6651, 0.4108], ["S", "4e", 0.2055, 0.247, 0.9837], ["S", "4e", 0.2797, 0.6972, 0.0547], ["S", "4e", 0.3088, 0.5319, 0.6149], ["S", "4e", 0.3702, 0.0256, 0.3493], ["S", "4e", 0.4878, 0.1678, 0.1816], ["Br", "4e", 0.1484, 0.1478, 0.738]], "relaxed_in": "r²SCAN+rVV10", "starting_structure": "a measured one from the Crystallography Open Database"}, "ground_state": {"method": "r²SCAN+rVV10", "program": "dft", "energy_above_hull_meV_per_atom": 2, "magnetic_order": "none"}, "notes_on_the_results": {"notes": ["By Löwdin's projections, Cu's d orbitals hold 9.77 electrons, and dxy + dx²−y² − (dxz + dyz)/2 − dz² is −0.04, with z along the axis of Vzz. These counts move charge from anions to cations, so they compare only between sites with like neighbours, and to about 0.03 electron. A positive imbalance makes Vzz more positive, but uneven p orbitals, which aren't counted, often outweigh it.", "Where the asymmetry is near 1, Vzz's sign and axis say little."]}, "run_times": {"this_property": ["r²SCAN+rVV10 single point with electric field gradients (68 atoms, 24 k-points): 3.1 min on 16 vCPUs (Intel Xeon).", "r²SCAN+rVV10 single point (68 atoms, 24 k-points): 2.6 min on 16 vCPUs (Intel Xeon).", "Together these used 92 vCPU-minutes."]}}